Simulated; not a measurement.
{"formula": "Mn2AsP", "space_group": "P-6m2", "property": "Bader charges", "method": {"name": "r²SCAN, with Bader's analysis of the density", "program": "our DFT code", "known_error": "In our tests on over 100 crystals, our DFT code's and VASP's mean charges of an element differed by 0.01 e in the median, and by about 0.3 e at most, in perchlorates, where our DFT code's match a calculation with all the electrons."}, "notes": ["A Bader charge is not an oxidation state: in a salt it's usually smaller, and in an alloy it also counts how the atoms share the space.", "Our own script averages the atoms' charges, and gives any maximum of the density on a bond between two like atoms of a non-metal or metalloid to those atoms.", "Electrons between the atoms, as in an electride, count as an atom's unless the density has a maximum there.", "The remaining notes are on the crystal's structure and ground state.", "r²SCAN can give a metal moments that are too large, or that the real one lacks, and can choose the wrong order.", "r²SCAN's large moments on Mn made several metals' volumes over 5% too large in our tests."], "caution": "The crystal's structure or ground state is in some doubt; see the notes after the results.", "structure": {"cell": {"a": 3.563, "c": 5.678}, "sites": [["Mn", "2g", 0, 0, 0.2636], ["As", "1c", "1/3", "2/3", 0], ["P", "1f", "2/3", "1/3", 0.5]], "relaxed_in": "r²SCAN", "starting_structure": "a calculated one from the Open Quantum Materials Database"}, "values": {"mean_charges_e": {"Mn": 0.91, "As": -0.79, "P": -1.02}, "mean_basin_volumes_Å3": {"Mn": 10.7, "As": 21.2, "P": 19.9}}, "ground_state": {"method": "r²SCAN", "program": "our DFT code", "energy_above_hull_meV_per_atom": 18, "magnetic_order": "antiferromagnetic"}, "notes_on_the_results": {"notes": ["The remaining notes are on the crystal's structure and ground state.", "The crystal's relaxation began in space group Pmn2_1 with 8 atoms in the primitive cell, and ended within 0.03 Å of the higher symmetry of space group P-6m2.", "Against the structure on which the magnetic orders were first compared, the lowest one's relaxation strains the crystal by up to 2.2%."]}, "run_times": {"this_property": ["Our DFT code, r²SCAN single point with Bader charges (16 atoms, 360 k-points, spin-polarised): 53 s on 16 vCPUs (AMD EPYC)."]}}